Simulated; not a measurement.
{"formula": "PaSeBr2", "space_group": "P2_1/m", "property": "relaxed structure and formation energy", "method": {"name": "r²SCAN+rVV10", "program": "dft", "known_error": "On compounds of Pa to Cm in our tests, with or without rVV10, it missed over 50 measured formation enthalpies by 0.07 to 0.08 eV per atom and 147 volumes by 2.2% on average. Its competing phases and elements may have used any of our builds. Put on one zero, their energies agreed within 0.13 meV per atom in nine of ten, but about one magnetic run in fifty ended in another state."}, "notes": ["The values with spin–orbit coupling rest on a further run, with no atom moved and the spins started along c. All the others leave it out. With Pa to Cm we haven't tested the coupling's effect on the formation energy against measurement, and it can differ much between functionals and between programs.", "The hull is built from a list of measured and predicted phases of these elements, in the same method. Most of those were relaxed by a learned potential and then loosely by DFT, which in a few left the potential's cell as it was.", "In our tests the cohesive energies of Th to Cm missed by up to 1 eV per atom.", "A label such as Br1 counts that element's sites, in the structure's order.", "Our list of phases has no other structure of this formula, so none was compared.", "Few compounds of Pa have been made, so a missing competing phase is likelier than usual.", "A partly filled 5f shell has several states in r²SCAN, and a calculation can end in one that is up to 0.1 eV per atom above the lowest, with another gap and another ranking of the magnetic orders.", "The moments on protactinium are the spins alone, without the orbital moment, which opposes the spin and is usually as large or larger. The real moments on protactinium, and their order, may be quite different, or they may vanish.", "Protactinium has no stable isotope, so this crystal is radioactive.", "Its gap is called direct or indirect in the zone of the magnetic cell, which is twice as large as the crystal's primitive cell and folds its bands. r²SCAN puts the filled 5f levels of protactinium too high and the empty ones too low, so the real gap may be much wider than r²SCAN's, as it was by 1.5 to 2 eV in our tests of three dioxides.", "With spin–orbit coupling a gap in r²SCAN+rVV10 is usually too narrow, so it needn't be nearer the real one than the gap without.", "r²SCAN+rVV10 can choose the wrong magnetic order, or give one to a crystal that really has none."], "caution": "Some of these results are doubtful; see the notes after them.", "structure": {"cell": {"a": 6.609, "b": 4.272, "c": 9.726, "beta": 90.54}, "sites": [["Pa", "2e", 0.1012, 0.25, 0.1796], ["Se", "2e", 0.7606, 0.25, 0.9902], ["Br", "2e", 0.0842, 0.25, 0.6633], ["Br", "2e", 0.4361, 0.25, 0.338]], "relaxed_in": "r²SCAN+rVV10", "before_relaxation": {"source": "a calculated one from the Alexandria database", "space_group": "P2_1/m", "cell": {"a": 7.276, "b": 4.178, "c": 10.551, "beta": 91.58}, "sites": [["Pa", "2e", 0.0791, 0.25, 0.1675], ["Se", "2e", 0.7805, 0.25, 0.9843], ["Br", "2e", 0.1064, 0.25, 0.6936], ["Br", "2e", 0.3751, 0.25, 0.3262]]}}, "values": {"formation_energy_eV_per_atom": -1.593, "energy_above_hull_meV_per_atom": 75, "cohesive_energy_eV_per_atom": 4.73, "band_gap_eV": 0.79, "gap_is_direct": true, "least_direct_gap_eV": 0.79, "density_g_per_cm3": 5.68, "volume_Å3_per_atom": 34.32, "magnetic_order": "antiferromagnetic", "kind_of_order_is_decided_in_this_method": true, "net_moment_μB_per_formula_unit": 0.0, "formation_energy_with_spin_orbit_eV_per_atom": -1.589, "band_gap_with_spin_orbit_eV": 0.63, "dimensions_of_bonding": 1, "is_polar": false, "nearest_neighbours_Å": {"Pa–Br": 2.68, "Pa–Se": 2.86}, "neighbours": {"Pa": "3 Br (1 at 2.68 and 2 at 2.90 Å) and 3 Se (2 at 2.86 and 1 at 2.90 Å) [PaBr₃Se₃ octahedron, angles 83 to 97°]", "Se": "3 Pa (2 at 2.86 and 1 at 2.90 Å)", "Br1": "2 Pa at 2.90 Å (95° apart)", "Br2": "1 Pa at 2.68 Å"}, "lowest_mixture_of_other_formulas": [{"formula": "PaBr4", "space_group": "I4_1/a", "share_of_atoms": 0.625, "formation_energy_eV_per_atom": -1.688, "structure_is_by_analogy": true}, {"formula": "PaSe2", "space_group": "Pnma", "share_of_atoms": 0.375, "formation_energy_eV_per_atom": -1.637, "structure_is_by_analogy": true}], "energy_above_that_mixture_meV_per_atom": 75}, "notes_on_the_results": {"notes": ["DFT reaches this structure both by itself and after a learned potential has taken the relaxation's first steps. No distortion of lower symmetry was looked for, except any that an order of spins or orbitals brings, so the crystal may be unstable against one.", "The crystal's relaxation moved far from the starting structure.", "Through its 3 Se and 3 Br, Pa shares edges with 4 Pa.", "The strongest bonds, judged by their lengths, form chains, and the shortest contact between those is Br–Br at 3.82 Å.", "The formation energy is relative to tetragonal Pa, trigonal Se and solid Br₂.", "The PaBr₄ in the mixture lies 4 meV per atom below a measured form, which is in space group I4_1/amd (COD 1527192)."]}, "run_times": {"relaxation_and_ground_state": ["The learned potential PET-MAD, first guess at the structure, which DFT may not use (8 atoms): 12 s on 4 vCPUs (Intel Xeon).", "r²SCAN+rVV10 single point, 7 runs (8 atoms): from 9 s (72 k-points, light settings) to 40 s (60 k-points, spin-polarised, light settings) on 4 vCPUs (Intel Xeon), summing to 2.0 min.", "r²SCAN+rVV10 single point, 11 runs (spin-polarised, light settings): from 7 s (8 atoms, 100 k-points) to 40 s (32 atoms, 25 k-points) on 16 vCPUs (Intel Xeon), summing to 2.8 min.", "r²SCAN+rVV10 relaxation, 6 runs (spin-polarised): from 10 s (8 atoms, 60 k-points, 2 steps) to 88 s (16 atoms, 72 k-points, 2 steps) on 16 vCPUs, summing to 4.6 min.", "r²SCAN+rVV10 single point, 2 runs (8 atoms, spin-polarised, light settings): 95 s (60 k-points) and 2.9 min (72 k-points) on 4 vCPUs (Intel Xeon).", "r²SCAN+rVV10 single point, 4 runs (16 atoms, spin-polarised, light settings): from 29 s to 2.9 min (both of those: 40 k-points) on 16 vCPUs (Intel Xeon), summing to 5.6 min.", "r²SCAN+rVV10 single point with band energies, 3 runs (16 atoms, spin-polarised): from 25 s (24 k-points, bands at 15 k-points) to 2.1 min (72 k-points, bands at 62 k-points) on 16 vCPUs (Intel Xeon), summing to 3.7 min.", "r²SCAN+rVV10+SOC single point with band energies, 2 runs (16 atoms, 24 k-points): 95 s (with a search for the band edges over many further k-points) and 1.7 min (bands at 15 k-points) on 16 vCPUs (Intel Xeon).", "Together these used 5.7 vCPU-hours."]}}